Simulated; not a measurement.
{"formula": "SrCoOSe", "space_group": "P6_3mc", "property": "Bader charges", "method": {"name": "r²SCAN, with Bader's analysis of the density", "program": "our DFT code", "known_error": "In our tests on over 100 crystals, our DFT code's and VASP's mean charges of an element differed by 0.01 e in the median, and by about 0.3 e at most, in perchlorates, where our DFT code's match a calculation with all the electrons."}, "notes": ["A Bader charge is not an oxidation state: in a salt it's usually smaller, and in an alloy it also counts how the atoms share the space.", "Our own script averages the atoms' charges, and gives any maximum of the density on a bond between two like atoms of a non-metal or metalloid to those atoms.", "The remaining notes are on the crystal's structure and ground state.", "r²SCAN can choose the wrong magnetic order, or give one to a crystal that really has none.", "r²SCAN puts the magnetic metals Cr, Fe and Co too low in energy beside many of their compounds, so this crystal's energy above the hull may be too high."], "caution": "The crystal's structure or ground state is in some doubt; see the notes after the results.", "structure": {"cell": {"a": 4.02, "c": 11.441}, "sites": [["Sr", "2b", "1/3", "2/3", 0], ["Co", "2a", 0, 0, 0.2243], ["O", "2a", 0, 0, 0.0633], ["Se", "2b", "1/3", "2/3", 0.2966]], "relaxed_in": "r²SCAN", "starting_structure": "a calculated one from the Alexandria database"}, "values": {"mean_charges_e": {"Sr": 1.57, "Co": 0.89, "O": -1.37, "Se": -1.09}, "mean_basin_volumes_Å3": {"Sr": 18.1, "Co": 13.8, "O": 17.3, "Se": 30.9}}, "ground_state": {"method": "r²SCAN", "program": "our DFT code", "energy_above_hull_meV_per_atom": 23, "magnetic_order": "antiferromagnetic"}, "notes_on_the_results": {"notes": ["The remaining notes are on the crystal's structure and ground state.", "A non-collinear magnetic order, of which none was calculated, is likely to be lower.", "In its magnetic order, a distortion shifts atoms by up to 0.01 Å, which is averaged out in the structure that is given.", "Without a U, the gap in r²SCAN of a compound with moments on an open d shell can be several times too narrow."]}, "run_times": {"this_property": ["Our DFT code, r²SCAN single point with Bader charges (32 atoms, 144 k-points, spin-polarised): 2.8 min on 16 vCPUs (AMD EPYC)."]}}